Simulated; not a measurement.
{"formula": "Fr2CaI2Cl2", "space_group": "I4/mmm", "property": "electric field gradients and quadrupole couplings", "method": {"name": "r²SCAN+rVV10", "program": "dft", "known_error": "In our tests on 74 crystals, 83 quadrupole couplings of various elements lay typically 10% from the measured ones, and within 25% four times in five, though small ones can be far off."}, "notes": ["The gradients are for atoms at rest. Vzz is the tensor's principal value of largest size. A coupling is the size of eQVzz/h, for the isotope's tabulated quadrupole moment Q (Stone, IAEA, INDC(NDS)-0833, 2021).", "Spin–orbit coupling is left out, which can move the gradients at and beside I. In our tests it moved some heavy elements' by next to nothing, and Bi's in Bi₂Se₃ by over half.", "We haven't compared a gradient at Fr with measurement, so the known error doesn't cover it.", "The remaining notes are on the crystal's structure and ground state.", "Nearly all the compounds of Fr from which the hull is built are copies of like elements' compounds, so a missing competing phase is likelier than usual.", "The gap of a halide in r²SCAN+rVV10 is typically 25 to 35% too narrow, by our tests.", "With spin–orbit coupling a gap in r²SCAN+rVV10 is usually too narrow, so it needn't be nearer the real one than the gap without."], "structure": {"cell": {"a": 5.485, "c": 19.085}, "sites": [["Fr", "4e", 0, 0, 0.3679], ["Ca", "2a", 0, 0, 0], ["I", "4e", 0, 0, 0.1637], ["Cl", "4c", 0, 0.5, 0]], "relaxed_in": "r²SCAN+rVV10", "starting_structure": "a guess, made by putting other elements into another crystal's structure, with its cell estimated from like compounds, by learned potentials and a fit to DFT's volumes"}, "values": {"sites": {"Fr": {"Vzz_1e21_V_per_m2": 3.5, "asymmetry": 0.0}, "Ca": {"Vzz_1e21_V_per_m2": 0.49, "asymmetry": 0.0, "isotope": "43Ca", "quadrupole_coupling_size_MHz": 0.484, "highest_NQR_line_MHz": 0.104}, "I": {"Vzz_1e21_V_per_m2": 8.16, "asymmetry": 0.0, "isotope": "127I", "quadrupole_coupling_size_MHz": 136, "highest_NQR_line_MHz": 40.7}, "Cl": {"Vzz_1e21_V_per_m2": 4.3, "asymmetry": 0.19, "Vzz_axis": "at right angles to c (towards a neighbouring Ca)", "isotope": "35Cl", "quadrupole_coupling_size_MHz": 8.49, "highest_NQR_line_MHz": 4.27}}}, "ground_state": {"method": "r²SCAN+rVV10", "program": "dft", "energy_above_hull_meV_per_atom": 0, "magnetic_order": "none"}, "notes_on_the_results": {"notes": ["By Löwdin's projections, Cl's p orbital along the axis of Vzz holds 1.82 electrons, and the two across it 1.91 each on average. These counts move charge from anions to cations, so they compare only between sites with like neighbours, and to about 0.03 electron. In our tests an imbalance of under 0.2 electron followed the gradient poorly."]}, "run_times": {"this_property": ["r²SCAN+rVV10 single point with electric field gradients (7 atoms, 147 k-points): 34 s on 4 vCPUs (Intel Xeon).", "r²SCAN+rVV10 single point (7 atoms, 147 k-points): 32 s on 4 vCPUs (Intel Xeon).", "Together these used 4.4 vCPU-minutes."]}}